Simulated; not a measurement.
{"material": "Ni(111) on GeO₂(0001) (quartz structure)", "family": "metal films on oxides and halides", "design": {"metal": "Ni(111)", "substrate": "GeO2(0001)"}, "interface": "Ni(111) on GeO₂(0001) (quartz structure)", "metal_structure": "fcc", "model": "A clean film on a clean face, at 0 K. It is strained to a common cell with at least six of its atoms to a layer, and never to a smaller one or a multiple of that, even where the two lattices match, so it usually meets the face at many different sites. The work of adhesion is the work to part them, or twice the metal's surface energy if that is less. The contact angle follows from it by the Young–Dupré equation.", "method": "r²SCAN+rVV10 with PAW at 450 eV, in the DFT code. The learned potential PET-MAD searched for the face's reconstruction and the film's placing, and DFT relaxed the lowest that it found, with the ceramic's lower half held and the film's outer layers rigid. There is no dipole correction. Each material's crystal and surface energy, and an insulator's band edges, were calculated once beforehand, and aren't among this design's timed runs.", "check_against_measurements": {"summary": "The work of adhesion was compared with published wetting, mostly read at second hand (Harding 1970, Ogino 1973, Li 1992, Gladkikh 2015, and others). Nearly all is of liquid drops, whose works were divided by 0.78, the median ratio of the liquids' measured tensions to the calculated surface energies. On 46 pairs, changes were 0.73 J/m² off, against 0.84 for predicting none, but changes of substrate alone were no better than predicting none, and Fe, Co and Ni on silica came out about 1 J/m² too low. So the least change is supported only for a change of metal. A single contact angle, fitted to all pairs, does better, at 0.60. Pairs that reacted in the laboratory were left out, though some are allowed here, such as Ti on MgO. The angle was not scored, and the height and the barrier are unchecked. Three pairs that were found later, on Y₂O₃ and BaTiO₃, were missed by 0.4 to 0.6 J/m², and leave those figures nearly as they are. Only 16 of the listed crystals were compared, so the rest are unchecked, as are films of Sb, Bi and compounds.", "properties": {"work of adhesion": {"bar": "missed, with an error in a change of 0.73 J/m² where at most 0.45 was allowed, and 73% of signs right where 80% were needed", "least_change_taken_as_resolved": "0.8 J/m²"}}, "failed": {"a work of adhesion's change between two substrates": "an error in a change of 0.68 J/m², against a bar of 0.45 and 0.60 for predicting no change"}}, "known_limit": "The work to part is the strained film's, while the metal's surface energy is the unstrained one. The contact angle, the cap on the work of adhesion and any interface energy therefore mix the two, and may be biased where the strain changes the film's area by over 5%, as it does in this cell. The size of that bias wasn't calculated.", "warnings": ["A barrier below about 1 eV may be no barrier at all, since r²SCAN's Fermi level stops near its own conduction edge, which lies up to 0.8 eV below HSE06's.", "The pair was screened for reactions by a potential with no spin, which can miss this metal's."], "work_of_adhesion_J_per_m2": 0.43, "work_to_part_J_per_m2": 0.43, "work_to_part_before_sides_relax_J_per_m2": 0.44, "work_to_part_by_PET_MAD_J_per_m2": 0.19, "given_back_as_sides_relax_J_per_m2": {"film": 0.0, "ceramic": 0.01}, "contact_angle_degrees": 146, "metal_surface_energy_J_per_m2": 2.47, "ceramic_surface_energy_mean_of_both_faces_J_per_m2": 1.03, "first_layer_above_highest_ceramic_atom_angstrom": 2.78, "first_layer_to_nearest_ceramic_atom": {"Ni–O": {"least_angstrom": 2.77, "mean_angstrom": 3.16, "film_atoms": 13, "film_atoms_near_the_least": 4, "near_means_within_angstrom": 0.35}, "Ni–Ge": {"least_angstrom": 3.58, "mean_angstrom": 3.83, "film_atoms": 13, "film_atoms_near_the_least": 9, "near_means_within_angstrom": 0.35}}, "in_the_top_angstrom_of_a_cell_of_the_bare_face": "3 O and 2 Ge", "area_angstrom2": 63.0, "film_principal_strains": [-0.035, -0.035], "angle_as_laid_between_film_shortest_in_plane_bond_and_face_shortest_repeat_degrees": 16.1, "k_mesh": [4, 4, 1], "electron_barrier_with_HSE06_edges_eV": 0.6, "ceramic_HSE06_gap_on_its_mesh_eV": 5.49, "barrier_range_over_the_middle_atoms_eV": 0.14, "barrier_definition": "The bulk's HSE06 conduction edge, lined up on the electrostatic potential at the slab's middle atoms, less the slab's r²SCAN+rVV10 Fermi level. The range is the span of those atoms' line-ups. That span is between single sites of a thin, relaxed slab, and isn't the mean's error. In 173 test designs the innermost atoms alone moved the mean by at most about 0.25 eV.", "bulk_HSE06_and_r2SCAN_edges_seconds_on_16_CPUs": 22, "structure_relaxed_by_PET_MAD": {"cell_angstrom": [[0.0, -8.528, 0.0], [7.386, -4.264, 0.0], [0.0, 0.0, 34.302]], "elements": ["O", "O", "O", "Ge", "Ge", "Ge", "O", "O", "O", "O", "O", "O", "Ge", "Ge", "Ge", "O", "O", "O", "O", "O", "O", "Ge", "Ge", "Ge", "O", "O", "O", "O", "O", "O", "Ge", "Ge", "Ge", "O", "O", "O", "O", "O", "O", "Ge", "Ge", "Ge", "O", "O", "O", "O", "O", "O", "Ge", "Ge", "Ge", "O", "O", "O", "O", "O", "O", "Ge", "Ge", "Ge", "O", "O", "O", "O", "O", "O", "Ge", "Ge", "Ge", "O", "O", "O", "O", "O", "O", "Ge", "Ge", "Ge", "O", "O", "O", "Ni", "Ni", "Ni", "Ni", "Ni", "Ni", "Ni", "Ni", "Ni", "Ni", "Ni", "Ni", "Ni", "Ni", "Ni", "Ni", "Ni", "Ni", "Ni", "Ni", "Ni", "Ni", "Ni", "Ni", "Ni", "Ni", "Ni", "Ni", "Ni", "Ni", "Ni", "Ni", "Ni", "Ni", "Ni", "Ni", "Ni", "Ni", "Ni", "Ni", "Ni", "Ni", "Ni", "Ni", "Ni", "Ni", "Ni", "Ni", "Ni", "Ni", "Ni", "Ni"], "positions_angstrom": [[2.959, -2.02, 5.597], [0.497, -6.284, 5.597], [5.421, -6.284, 5.597], [3.739, -9.1, 6.151], [1.277, -4.836, 6.151], [6.2, -4.836, 6.151], [0.469, -0.565, 5.665], [5.393, -9.093, 5.665], [2.931, -4.829, 5.665], [2.889, -7.739, 5.5], [0.427, -3.475, 5.5], [5.35, -3.475, 5.5], [1.307, -7.676, 6.218], [6.23, -7.676, 6.218], [3.769, -3.412, 6.218], [1.259, -4.806, 7.902], [6.183, -4.806, 7.902], [3.721, -9.071, 7.902], [1.366, -7.591, 7.98], [6.29, -7.591, 7.98], [3.828, -3.327, 7.98], [2.357, -8.69, 8.916], [7.281, -8.69, 8.916], [4.819, -4.426, 8.916], [6.236, -10.022, 9.336], [3.774, -5.758, 9.336], [1.312, -1.494, 9.336], [3.05, -8.183, 10.434], [0.588, -3.919, 10.434], [5.512, -3.919, 10.434], [3.818, -6.671, 10.822], [1.356, -2.407, 10.822], [6.279, -10.935, 10.822], [0.554, -6.887, 11.302], [5.478, -6.887, 11.302], [3.016, -2.623, 11.302], [3.016, -5.936, 12.193], [0.554, -1.672, 12.193], [5.478, -10.2, 12.193], [1.361, -6.17, 12.684], [6.285, -6.17, 12.684], [3.823, -10.434, 12.684], [0.837, -4.607, 13.274], [5.732, -4.607, 13.228], [3.263, -8.881, 13.254], [1.158, -7.237, 14.076], [6.104, -7.216, 14.09], [3.633, -2.953, 14.088], [2.184, -8.546, 14.576], [7.138, -8.52, 14.591], [4.651, -4.28, 14.548], [6.208, -9.949, 14.985], [3.71, -5.694, 14.962], [1.268, -1.435, 15.042], [2.958, -8.112, 16.094], [0.479, -3.826, 16.138], [5.443, -3.879, 16.064], [3.611, -6.545, 16.461], [1.139, -2.268, 16.552], [6.075, -10.837, 16.459], [0.119, -6.873, 17.444], [5.068, -6.855, 17.408], [2.545, -2.598, 17.572], [2.619, -5.563, 17.528], [0.185, -1.256, 17.627], [5.035, -9.898, 17.511], [0.064, -7.0, 19.182], [5.005, -7.018, 19.143], [2.511, -2.761, 19.308], [6.599, -9.922, 19.908], [4.169, -5.692, 19.918], [1.638, -1.482, 20.135], [6.647, -4.149, 19.827], [4.161, -8.439, 19.695], [1.753, -4.226, 19.857], [0.077, -1.336, 19.36], [4.992, -9.887, 19.242], [2.562, -5.636, 19.26], [4.133, -2.718, 19.918], [1.682, -7.037, 19.8], [6.598, -7.036, 19.823], [7.36, -16.302, 22.76], [7.93, -18.602, 22.768], [8.499, -12.36, 22.769], [10.203, -19.261, 22.774], [9.064, -14.65, 22.664], [10.782, -13.021, 22.758], [5.093, -15.652, 22.781], [9.628, -16.964, 22.733], [11.347, -15.325, 22.705], [5.668, -9.419, 22.765], [11.904, -17.626, 22.742], [6.23, -11.719, 22.759], [6.787, -14.004, 22.782], [6.037, -16.636, 24.785], [6.603, -10.407, 24.782], [7.172, -12.699, 24.785], [8.877, -11.059, 24.784], [7.748, -14.994, 24.765], [9.446, -13.361, 24.762], [11.148, -20.246, 24.786], [8.309, -17.289, 24.776], [10.01, -15.646, 24.734], [11.717, -14.018, 24.767], [10.578, -17.942, 24.772], [4.893, -12.044, 24.762], [5.465, -14.338, 24.786], [4.71, -8.438, 26.801], [5.279, -10.734, 26.801], [5.847, -13.03, 26.801], [7.551, -11.39, 26.801], [6.415, -15.326, 26.801], [8.119, -13.686, 26.801], [9.824, -12.046, 26.801], [6.983, -17.622, 26.801], [8.687, -15.982, 26.801], [10.392, -14.342, 26.801], [9.256, -18.278, 26.801], [10.96, -16.638, 26.801], [11.528, -18.934, 26.801], [7.362, -16.31, 28.802], [7.93, -18.606, 28.802], [8.498, -12.374, 28.802], [10.202, -19.262, 28.802], [9.066, -14.67, 28.802], [10.77, -13.03, 28.802], [5.089, -15.654, 28.802], [9.634, -16.966, 28.802], [11.339, -15.326, 28.802], [5.657, -9.422, 28.802], [11.907, -17.622, 28.802], [6.225, -11.718, 28.802], [6.794, -14.014, 28.802]]}, "structure_relaxed_by_DFT": {"cell_angstrom": [[0.0, -8.528, 0.0], [7.386, -4.264, 0.0], [0.0, 0.0, 34.302]], "elements": ["O", "O", "O", "Ge", "Ge", "Ge", "O", "O", "O", "O", "O", "O", "Ge", "Ge", "Ge", "O", "O", "O", "O", "O", "O", "Ge", "Ge", "Ge", "O", "O", "O", "O", "O", "O", "Ge", "Ge", "Ge", "O", "O", "O", "O", "O", "O", "Ge", "Ge", "Ge", "O", "O", "O", "O", "O", "O", "Ge", "Ge", "Ge", "O", "O", "O", "O", "O", "O", "Ge", "Ge", "Ge", "O", "O", "O", "O", "O", "O", "Ge", "Ge", "Ge", "O", "O", "O", "O", "O", "O", "Ge", "Ge", "Ge", "O", "O", "O", "Ni", "Ni", "Ni", "Ni", "Ni", "Ni", "Ni", "Ni", "Ni", "Ni", "Ni", "Ni", "Ni", "Ni", "Ni", "Ni", "Ni", "Ni", "Ni", "Ni", "Ni", "Ni", "Ni", "Ni", "Ni", "Ni", "Ni", "Ni", "Ni", "Ni", "Ni", "Ni", "Ni", "Ni", "Ni", "Ni", "Ni", "Ni", "Ni", "Ni", "Ni", "Ni", "Ni", "Ni", "Ni", "Ni", "Ni", "Ni", "Ni", "Ni", "Ni", "Ni"], "positions_angstrom": [[2.959, -2.02, 5.597], [0.497, -6.284, 5.597], [5.421, -6.284, 5.597], [3.739, -9.1, 6.151], [1.277, -4.836, 6.151], [6.2, -4.836, 6.151], [0.469, -0.565, 5.665], [5.393, -9.093, 5.665], [2.931, -4.829, 5.665], [2.889, -7.739, 5.5], [0.427, -3.475, 5.5], [5.35, -3.475, 5.5], [1.307, -7.676, 6.218], [6.23, -7.676, 6.218], [3.769, -3.412, 6.218], [1.259, -4.806, 7.902], [6.183, -4.806, 7.902], [3.721, -9.071, 7.902], [1.366, -7.591, 7.98], [6.29, -7.591, 7.98], [3.828, -3.327, 7.98], [2.357, -8.69, 8.916], [7.281, -8.69, 8.916], [4.819, -4.426, 8.916], [6.236, -10.022, 9.336], [3.774, -5.758, 9.336], [1.312, -1.494, 9.336], [3.05, -8.183, 10.434], [0.588, -3.919, 10.434], [5.512, -3.919, 10.434], [3.818, -6.671, 10.822], [1.356, -2.407, 10.822], [6.279, -10.935, 10.822], [0.554, -6.887, 11.302], [5.478, -6.887, 11.302], [3.016, -2.623, 11.302], [3.016, -5.936, 12.193], [0.554, -1.672, 12.193], [5.478, -10.2, 12.193], [1.361, -6.17, 12.684], [6.285, -6.17, 12.684], [3.823, -10.434, 12.684], [0.815, -4.61, 13.241], [5.721, -4.61, 13.212], [3.259, -8.879, 13.23], [1.144, -7.252, 14.049], [6.082, -7.236, 14.059], [3.613, -2.976, 14.056], [2.17, -8.56, 14.564], [7.11, -8.544, 14.572], [4.633, -4.297, 14.546], [6.175, -9.97, 14.937], [3.7, -5.718, 14.927], [1.262, -1.463, 14.971], [2.953, -8.123, 16.059], [0.488, -3.85, 16.081], [5.434, -3.88, 16.035], [3.609, -6.556, 16.452], [1.148, -2.288, 16.505], [6.071, -10.835, 16.444], [0.148, -6.871, 17.36], [5.08, -6.878, 17.351], [2.578, -2.625, 17.464], [2.622, -5.558, 17.485], [0.174, -1.267, 17.526], [5.042, -9.882, 17.473], [0.103, -6.975, 19.115], [5.038, -6.996, 19.106], [2.544, -2.731, 19.221], [6.653, -9.884, 19.83], [4.214, -5.647, 19.849], [1.697, -1.404, 19.98], [6.651, -4.123, 19.708], [4.187, -8.413, 19.657], [1.759, -4.183, 19.775], [0.105, -1.308, 19.279], [5.025, -9.862, 19.222], [2.59, -5.602, 19.235], [4.167, -2.723, 19.828], [1.721, -7.027, 19.729], [6.647, -7.022, 19.741], [7.36, -16.299, 22.754], [7.93, -18.598, 22.772], [8.499, -12.362, 22.771], [10.201, -19.258, 22.778], [9.066, -14.654, 22.712], [10.778, -13.019, 22.753], [5.092, -15.648, 22.787], [9.63, -16.959, 22.743], [11.344, -15.32, 22.728], [5.664, -9.415, 22.774], [11.905, -17.621, 22.743], [6.228, -11.715, 22.765], [6.791, -14.004, 22.785], [6.037, -16.633, 24.797], [6.603, -10.403, 24.794], [7.172, -12.697, 24.796], [8.876, -11.056, 24.796], [7.743, -14.992, 24.781], [9.446, -13.354, 24.78], [11.148, -20.242, 24.798], [8.307, -17.287, 24.786], [10.011, -15.646, 24.762], [11.716, -14.011, 24.78], [10.579, -17.942, 24.783], [4.897, -12.042, 24.778], [5.466, -14.336, 24.798], [4.708, -8.435, 26.828], [5.276, -10.731, 26.828], [5.845, -13.027, 26.828], [7.549, -11.387, 26.828], [6.413, -15.323, 26.828], [8.117, -13.683, 26.828], [9.822, -12.043, 26.828], [6.981, -17.619, 26.828], [8.685, -15.979, 26.828], [10.39, -14.339, 26.828], [9.253, -18.275, 26.828], [10.958, -16.635, 26.828], [11.526, -18.931, 26.828], [7.36, -16.307, 28.83], [7.928, -18.603, 28.83], [8.496, -12.371, 28.83], [10.2, -19.259, 28.83], [9.064, -14.667, 28.83], [10.768, -13.027, 28.83], [5.087, -15.651, 28.83], [9.632, -16.963, 28.83], [11.336, -15.323, 28.83], [5.655, -9.419, 28.83], [11.905, -17.619, 28.83], [6.223, -11.715, 28.83], [6.792, -14.011, 28.83]]}, "run_times": ["search of a film's placings with PET-MAD (133 atoms): 99 s on 16 vCPUs (AMD EPYC).", "r²SCAN+rVV10 relaxation of a slab (133 atoms): 474 s on 60 vCPUs (Intel Xeon).", "r²SCAN+rVV10 relaxation of a slab, 4 runs (52 to 81 atoms): 73 to 279 s each on 16 vCPUs (AMD EPYC).", "r²SCAN+rVV10 levels of a slab (133 atoms): 173 s on 60 vCPUs (AMD EPYC)."]}